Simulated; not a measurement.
{"formula": "HfCo2Si2", "space_group": "I4/mmm", "property": "shifts of the vibrations at Γ with pressure", "method": {"name": "harmonic modes at Γ, from force constants by perturbation theory in r²SCAN, in cells with 2% less and more volume, with the shape and atoms relaxed", "program": "The DFT code, with our own scripts for the modes and their slopes", "known_error": "In our only test on a metal, Sb, the slope was nearly twice the measured one, while in 14 insulators without moments, half of 62 measured slopes, all under 10 cm⁻¹ per GPa, were met within 0.4."}, "notes": ["A Grüneisen parameter is −d ln ν/d ln V, and a slope is that times the frequency over the bulk modulus, both at zero pressure and 0 K.", "In our tests, two codes' Grüneisen parameters differed by up to 0.15 for lines above 170 cm⁻¹, and mostly by up to 0.4 for those from 90 to 150, and none under 90 was compared. For a line near 90 cm⁻¹ that pressure softens fast, they were −5.9 and −4.4.", "In our tests on 20 non-magnetic metals in r²SCAN, 1.5 times the k-points along each axis changed the highest line's Grüneisen parameter by 3% or less in 18, and by 10 and 14% in the other two.", "The k-points can move a metal's low modes far: in our tests a denser mesh raised one by half in one metal, and made a large imaginary one real in another.", "The values leave out spin–orbit coupling."], "caution": "Some of these results are doubtful; see the notes after them.", "structure": {"cell": {"a": 3.7, "c": 9.545}, "sites": [["Hf", "2a", 0, 0, 0], ["Co", "4d", 0, 0.5, 0.25], ["Si", "4e", 0, 0, 0.3782]], "relaxed_in": "r²SCAN", "starting_structure": "a calculated one from the Materials Project"}, "values": {"highest_mode_slope_cm-1_per_GPa": 4.5, "highest_mode_gruneisen_parameter": 1.75, "least_gruneisen_parameter_of_modes_from_50_cm-1": 1.19, "modes": [{"frequency_cm-1": 143, "symmetry": "Eu", "allowed_in": "infrared", "gruneisen_parameter": 2.5, "slope_cm-1_per_GPa": 1.7, "kinetic_energy_and_motion": "Hf 48%, Co 44%"}, {"frequency_cm-1": 146, "symmetry": "A2u", "allowed_in": "infrared", "gruneisen_parameter": 2.6, "slope_cm-1_per_GPa": 1.8, "kinetic_energy_and_motion": "Hf 49%, Co 38%"}, {"frequency_cm-1": 237, "symmetry": "B1g", "allowed_in": "Raman", "gruneisen_parameter": 1.74, "slope_cm-1_per_GPa": 2.0, "kinetic_energy_and_motion": "Co 100%"}, {"frequency_cm-1": 260, "symmetry": "Eg", "allowed_in": "Raman", "gruneisen_parameter": 1.19, "slope_cm-1_per_GPa": 1.5, "kinetic_energy_and_motion": "Co 61%, Si 39%"}, {"frequency_cm-1": 386, "symmetry": "A2u", "allowed_in": "infrared", "gruneisen_parameter": 1.45, "slope_cm-1_per_GPa": 2.7, "kinetic_energy_and_motion": "Si 71%, Co 29%; stretches Co–Si"}, {"frequency_cm-1": 421, "symmetry": "Eu", "allowed_in": "infrared", "gruneisen_parameter": 1.51, "slope_cm-1_per_GPa": 3.1, "kinetic_energy_and_motion": "Si 76%, Co 23%; stretches Co–Si"}, {"frequency_cm-1": 432, "symmetry": "Eg", "allowed_in": "Raman", "gruneisen_parameter": 1.57, "slope_cm-1_per_GPa": 3.3, "kinetic_energy_and_motion": "Si 61%, Co 39%; stretches Co–Si"}, {"frequency_cm-1": 534, "symmetry": "A1g", "allowed_in": "Raman", "gruneisen_parameter": 1.75, "slope_cm-1_per_GPa": 4.5, "kinetic_energy_and_motion": "Si 100%; stretches Si–Si and Co–Si"}], "bulk_modulus_GPa": 206, "percent_change_of_axes_for_1_percent_of_volume": {"a": 0.34, "c": 0.31}}, "ground_state": {"method": "r²SCAN", "program": "dft", "energy_above_hull_meV_per_atom": 0, "magnetic_order": "none"}, "notes_on_the_results": {"notes": ["If it's really a metal, free electrons largely hide the infrared lines.", "A separate calculation of its harmonic spectrum, by frozen waves, found no imaginary mode at its own wavevectors."]}, "run_times": {"this_property": ["r²SCAN relaxation in a fixed cell, 3 runs (5 atoms, 1,600 k-points, 3 steps): 8 to 10 s each on 16 vCPUs (AMD EPYC), summing to 27 s.", "r²SCAN relaxation in a fixed cell, 2 runs (5 atoms, 1,600 k-points, 2 steps): 6 to 8 s each on 16 vCPUs (AMD EPYC).", "r²SCAN DFPT Γ-point phonons with their ground state, 3 runs (5 atoms, 1,600 k-points): 2.5 to 2.9 min each on 16 vCPUs (AMD EPYC), summing to 8.0 min.", "Together these used 2.3 vCPU-hours."]}}